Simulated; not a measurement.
{"series": "Fe in the voids of amorphous diborides", "what_changes": "the metal", "about": "These values are gathered from the members' own records, and the series may have further members that aren't given here. A pair of members is compared in the methods that have both. The methods disagree on it if two put it in opposite orders, each by more than any stated margin, and it's otherwise too close to tell if one is within that margin. Signs are counted likewise. A percentage is null where the mean size is within the margin. Agreement between methods doesn't show that they're right.", "quantities": [{"quantity": "the mean solution energy of an extra atom that was put into a void, against its element, in eV", "methods_and_checks": ["Plane-wave PAW DFT, on paths that a learned potential proposed, in cells of 100 to 120 atoms that learned potentials quenched. The other methods are single points on them, and PBEsol's and RPBE's are scaled to their own volumes. This missed its check. It rests on three loose measurements of Cu's activation energy, with a mark of 25% on average. The last probably includes the energy of solution, and our mean top over the element is 58% under it. We found no value that we could use for amorphous Ta–N, Ta–Si–N, Ti–Si–N, W–N or a carbide. In 32 scored cases in metallic glasses the same barrier was on average 53% off, and too low in all. So these single hops' barriers and rates shouldn't be taken for those of long-range diffusion. No solution energy was checked. Sites differ, so in nitrides and carbides a case's mean solution energy has a standard error of about 0.24 eV (34% of its typical size), and its mean barrier one of 0.23 eV (18%). In other hosts those are 0.16 eV (26%) and 0.18 eV (16%)."], "members": [{"member": "amorphous TiB₂"}, {"member": "amorphous ZrB₂"}, {"member": "amorphous TaB₂"}]}, {"quantity": "the mean barrier of the lowest single hop that was found from where it came to rest, in eV", "methods_and_checks": ["Plane-wave PAW DFT, on paths that a learned potential proposed, in cells of 100 to 120 atoms that learned potentials quenched. The other methods are single points on them, and PBEsol's and RPBE's are scaled to their own volumes. This missed its check. It rests on three loose measurements of Cu's activation energy, with a mark of 25% on average. The last probably includes the energy of solution, and our mean top over the element is 58% under it. We found no value that we could use for amorphous Ta–N, Ta–Si–N, Ti–Si–N, W–N or a carbide. In 32 scored cases in metallic glasses the same barrier was on average 53% off, and too low in all. So these single hops' barriers and rates shouldn't be taken for those of long-range diffusion. No solution energy was checked. Sites differ, so in nitrides and carbides a case's mean solution energy has a standard error of about 0.24 eV (34% of its typical size), and its mean barrier one of 0.23 eV (18%). In other hosts those are 0.16 eV (26%) and 0.18 eV (16%)."], "members": [{"member": "amorphous TiB₂"}, {"member": "amorphous ZrB₂"}, {"member": "amorphous TaB₂"}]}, {"quantity": "the mean energy at that hop's top, against the guest's element, in eV", "methods_and_checks": ["Plane-wave PAW DFT, on paths that a learned potential proposed, in cells of 100 to 120 atoms that learned potentials quenched. The other methods are single points on them, and PBEsol's and RPBE's are scaled to their own volumes. This missed its check. It rests on three loose measurements of Cu's activation energy, with a mark of 25% on average. The last probably includes the energy of solution, and our mean top over the element is 58% under it. We found no value that we could use for amorphous Ta–N, Ta–Si–N, Ti–Si–N, W–N or a carbide. In 32 scored cases in metallic glasses the same barrier was on average 53% off, and too low in all. So these single hops' barriers and rates shouldn't be taken for those of long-range diffusion. No solution energy was checked. Sites differ, so in nitrides and carbides a case's mean solution energy has a standard error of about 0.24 eV (34% of its typical size), and its mean barrier one of 0.23 eV (18%). In other hosts those are 0.16 eV (26%) and 0.18 eV (16%)."]}]}